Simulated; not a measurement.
{"material": "amorphous B₀.₉Be₀.₁O₁.₄₅ on GaN", "family": "amorphous insulators on GaN and silicon carbide", "design": {"channel": "GaN", "host": "B", "guest": "Be", "share": 0.1, "nitrogen": 0}, "what": "one periodic stack of amorphous B₀.₉Be₀.₁O₁.₄₅ and GaN(0001), with two interfaces", "formula": "Be6Ga120B52H18N120O93", "method": "Quenched from the melt with the learned potential PET-MAD, and partly relaxed in r²SCAN with the channel's inner planes held. The barriers use this stack's line-up, HSE06 edges for the channel, and dielectric-dependent PBE0 edges for the vibrating glass. The channel is two mirrored halves, whose backs are capped with hydrogen and face each other across a gap.", "check_against_measurements": {"summary": "Barriers for holes were compared with 18 photoemission values from three groups, mostly of simple oxides on GaN. A change of insulator within one group's values was 0.63 eV off, against 1.03 eV for predicting no change, but among the metal oxides alone it was hardly better than predicting no change. Barriers for electrons failed the same check (1.6 eV off, no better than no change), and oxynitrides, the interface's own dipole and the other properties are unchecked.", "properties": {"barrier for holes": {"bar": "missed, with an error in a change of 0.63 eV, where 0.5 was allowed and predicting no change gives 1.03", "least_change_taken_as_resolved": "0.65 eV"}}, "failed": {"barrier for electrons": "an error in a change of 1.63 eV, against a bar of 0.50 and 1.60 for predicting no change"}}, "known_limit": "Against 12 measured cases on GaN and SiC, ten of this method's conduction edges were within about 0.8 eV, as often high as low. MgO's was about 3 eV too low, and that of an oxide of Al and Ti 1.5 eV too high. So a change in the barrier for electrons between insulators was no better than predicting none.", "caveats": ["By our own rule, a cell is partly crystallised if its cations' strongest Bragg peak is over half a perfect crystal's. Glassy ones have 0.15 to 0.4 of it, and some lie between.", "The hybrid's gaps of these glasses can miss those of real films by about 2 eV either way. Silica's is 9.9 eV against a measured 8.9 (Afanas'ev and Stesmans, 2000), and MgO's barriers on GaN are 2.3 eV for holes and 0.1 for electrons, against a measured 1.2 and 2.8 (Supardan and colleagues, 2019)."], "quench_ps": 13.8, "partly_crystallised": false, "strongest_bragg_peak_of_the_cations": 0.174, "barriers_ev": {"electrons": 4.268, "holes": 2.595}, "r2scan_gap_at_one_k_point_ev": 1.153, "largest_force_left_ev_angstrom": 0.08, "structure_from_learned_potential": {"lattice_angstrom": [[9.567, 5.524, 0.0], [-9.567, 5.524, 0.0], [0.0, 0.0, 47.501]], "sites_fractional": [["Ga", 0.9977, 0.4927, 0.5934], ["Ga", 0.1624, 0.8283, 0.5916], ["Ga", 0.0026, 0.0005, 0.5876], ["Ga", 0.1572, 0.33, 0.5937], ["Ga", 0.3314, 0.6664, 0.5904], ["Ga", 0.3305, 0.1626, 0.5905], ["Ga", 0.4877, 0.4938, 0.5897], ["Ga", 0.6593, 0.8327, 0.5894], ["Ga", 0.4955, 0.9971, 0.5893], ["Ga", 0.6604, 0.3297, 0.5897], ["Ga", 0.8266, 0.6719, 0.5931], ["Ga", 0.8307, 0.1622, 0.5867], ["N", 0.1599, 0.6603, 0.5777], ["N", 0.3305, 0.9974, 0.5767], ["N", 0.1682, 0.1704, 0.5773], ["N", 0.3232, 0.4941, 0.5768], ["N", 0.4963, 0.8315, 0.5755], ["N", 0.4964, 0.3299, 0.5769], ["N", 0.6582, 0.6636, 0.5782], ["N", 0.8312, 0.9965, 0.5758], ["N", 0.6638, 0.1646, 0.5753], ["N", 0.8315, 0.5041, 0.5802], ["N", 0.9942, 0.8282, 0.5771], ["N", 0.9952, 0.3303, 0.5767], ["Ga", 0.1657, 0.6656, 0.5368], ["Ga", 0.3329, 0.9995, 0.536], ["Ga", 0.1679, 0.1688, 0.5362], ["Ga", 0.3312, 0.4989, 0.5363], ["Ga", 0.4992, 0.8328, 0.5353], ["Ga", 0.4994, 0.3324, 0.5359], ["Ga", 0.6658, 0.666, 0.5364], ["Ga", 0.833, 0.9994, 0.535], ["Ga", 0.6657, 0.1662, 0.5351], ["Ga", 0.8343, 0.5014, 0.5374], ["Ga", 0.9995, 0.8316, 0.5362], ["Ga", 0.0011, 0.3344, 0.536], ["N", 0.0, 0.5, 0.5225], ["N", 0.1667, 0.8333, 0.5225], ["N", 0.0, 0.0, 0.5225], ["N", 0.1667, 0.3333, 0.5225], ["N", 0.3333, 0.6667, 0.5225], ["N", 0.3333, 0.1667, 0.5225], ["N", 0.5, 0.5, 0.5225], ["N", 0.6667, 0.8333, 0.5225], ["N", 0.5, 0.0, 0.5225], ["N", 0.6667, 0.3333, 0.5225], ["N", 0.8333, 0.6667, 0.5225], ["N", 0.8333, 0.1667, 0.5225], ["Ga", 0.0, 0.5, 0.4813], ["Ga", 0.1667, 0.8333, 0.4813], ["Ga", 0.0, 0.0, 0.4813], ["Ga", 0.1667, 0.3333, 0.4813], ["Ga", 0.3333, 0.6667, 0.4813], ["Ga", 0.3333, 0.1667, 0.4813], ["Ga", 0.5, 0.5, 0.4813], ["Ga", 0.6667, 0.8333, 0.4813], ["Ga", 0.5, 0.0, 0.4813], ["Ga", 0.6667, 0.3333, 0.4813], ["Ga", 0.8333, 0.6667, 0.4813], ["Ga", 0.8333, 0.1667, 0.4813], ["N", 0.1667, 0.6667, 0.4678], ["N", 0.3333, 1.0, 0.4678], ["N", 0.1667, 0.1667, 0.4678], ["N", 0.3333, 0.5, 0.4678], ["N", 0.5, 0.8333, 0.4678], ["N", 0.5, 0.3333, 0.4678], ["N", 0.6667, 0.6667, 0.4678], ["N", 0.8333, 1.0, 0.4678], ["N", 0.6667, 0.1667, 0.4678], ["N", 0.8333, 0.5, 0.4678], ["N", 0.0, 0.8333, 0.4678], ["N", 1.0, 0.3333, 0.4678], ["Ga", 0.1667, 0.6667, 0.4267], ["Ga", 0.3333, 1.0, 0.4267], ["Ga", 0.1667, 0.1667, 0.4267], ["Ga", 0.3333, 0.5, 0.4267], ["Ga", 0.5, 0.8333, 0.4267], ["Ga", 0.5, 0.3333, 0.4267], ["Ga", 0.6667, 0.6667, 0.4267], ["Ga", 0.8333, 1.0, 0.4267], ["Ga", 0.6667, 0.1667, 0.4267], ["Ga", 0.8333, 0.5, 0.4267], ["Ga", 0.0, 0.8333, 0.4267], ["Ga", 1.0, 0.3333, 0.4267], ["N", 0.0, 0.5, 0.4132], ["N", 0.1667, 0.8333, 0.4132], ["N", 0.0, 0.0, 0.4132], ["N", 0.1667, 0.3333, 0.4132], ["N", 0.3333, 0.6667, 0.4132], ["N", 0.3333, 0.1667, 0.4132], ["N", 0.5, 0.5, 0.4132], ["N", 0.6667, 0.8333, 0.4132], ["N", 0.5, 0.0, 0.4132], ["N", 0.6667, 0.3333, 0.4132], ["N", 0.8333, 0.6667, 0.4132], ["N", 0.8333, 0.1667, 0.4132], ["Ga", 0.0, 0.5, 0.372], ["Ga", 0.1667, 0.8333, 0.372], ["Ga", 0.0, 0.0, 0.372], ["Ga", 0.1667, 0.3333, 0.372], ["Ga", 0.3333, 0.6667, 0.372], ["Ga", 0.3333, 0.1667, 0.372], ["Ga", 0.5, 0.5, 0.372], ["Ga", 0.6667, 0.8333, 0.372], ["Ga", 0.5, 0.0, 0.372], ["Ga", 0.6667, 0.3333, 0.372], ["Ga", 0.8333, 0.6667, 0.372], ["Ga", 0.8333, 0.1667, 0.372], ["N", 0.1667, 0.6667, 0.3585], ["N", 0.3333, 1.0, 0.3585], ["N", 0.1667, 0.1667, 0.3585], ["N", 0.3333, 0.5, 0.3585], ["N", 0.5, 0.8333, 0.3585], ["N", 0.5, 0.3333, 0.3585], ["N", 0.6667, 0.6667, 0.3585], ["N", 0.8333, 1.0, 0.3585], ["N", 0.6667, 0.1667, 0.3585], ["N", 0.8333, 0.5, 0.3585], ["N", 0.0, 0.8333, 0.3585], ["N", 1.0, 0.3333, 0.3585], ["H", 0.3333, 1.0, 0.337], ["H", 0.1667, 0.1667, 0.337], ["H", 0.3333, 0.5, 0.337], ["H", 0.5, 0.8333, 0.337], ["H", 0.6667, 0.6667, 0.337], ["H", 0.6667, 0.1667, 0.337], ["H", 0.8333, 0.5, 0.337], ["H", 0.0, 0.8333, 0.337], ["H", 1.0, 0.3333, 0.337], ["Ga", 0.995, 0.4906, 0.9987], ["Ga", 0.1723, 0.8381, 0.9972], ["Ga", 0.0031, 0.0008, 0.0011], ["Ga", 0.1703, 0.3297, 0.0017], ["Ga", 0.3353, 0.6689, 0.0063], ["Ga", 0.3339, 0.1654, 0.0011], ["Ga", 0.4971, 0.4996, 0.9998], ["Ga", 0.6703, 0.8346, 0.0066], ["Ga", 0.5039, 0.0007, 0.0006], ["Ga", 0.667, 0.3406, 0.9995], ["Ga", 0.8344, 0.662, 0.9998], ["Ga", 0.8313, 0.1679, 0.9982], ["N", 0.1641, 0.6642, 0.0114], ["N", 0.3351, 0.9988, 0.0138], ["N", 0.1664, 0.164, 0.0155], ["N", 0.3308, 0.5004, 0.015], ["N", 0.5035, 0.8326, 0.0156], ["N", 0.4975, 0.3351, 0.0139], ["N", 0.6663, 0.6651, 0.0135], ["N", 0.8364, 0.0015, 0.0137], ["N", 0.6662, 0.1716, 0.013], ["N", 0.8373, 0.4996, 0.0144], ["N", 0.0011, 0.8322, 0.0121], ["N", 0.0016, 0.3272, 0.0132], ["Ga", 0.1638, 0.6662, 0.0543], ["Ga", 0.3329, 0.9997, 0.0544], ["Ga", 0.167, 0.1664, 0.0555], ["Ga", 0.3331, 0.4986, 0.0558], ["Ga", 0.5005, 0.8345, 0.0567], ["Ga", 0.4998, 0.3331, 0.0546], ["Ga", 0.6667, 0.6647, 0.0551], ["Ga", 0.8358, 0.0024, 0.0552], ["Ga", 0.6669, 0.1682, 0.0541], ["Ga", 0.8336, 0.4994, 0.0547], ["Ga", 0.0004, 0.8331, 0.0539], ["Ga", 1.0, 0.3323, 0.0543], ["N", 0.0, 0.5, 0.0682], ["N", 0.1667, 0.8333, 0.0682], ["N", 0.0, 0.0, 0.0682], ["N", 0.1667, 0.3333, 0.0682], ["N", 0.3333, 0.6667, 0.0682], ["N", 0.3333, 0.1667, 0.0682], ["N", 0.5, 0.5, 0.0682], ["N", 0.6667, 0.8333, 0.0682], ["N", 0.5, 0.0, 0.0682], ["N", 0.6667, 0.3333, 0.0682], ["N", 0.8333, 0.6667, 0.0682], ["N", 0.8333, 0.1667, 0.0682], ["Ga", 0.0, 0.5, 0.1094], ["Ga", 0.1667, 0.8333, 0.1094], ["Ga", 0.0, 0.0, 0.1094], ["Ga", 0.1667, 0.3333, 0.1094], ["Ga", 0.3333, 0.6667, 0.1094], ["Ga", 0.3333, 0.1667, 0.1094], ["Ga", 0.5, 0.5, 0.1094], ["Ga", 0.6667, 0.8333, 0.1094], ["Ga", 0.5, 0.0, 0.1094], ["Ga", 0.6667, 0.3333, 0.1094], ["Ga", 0.8333, 0.6667, 0.1094], ["Ga", 0.8333, 0.1667, 0.1094], ["N", 0.1667, 0.6667, 0.1228], ["N", 0.3333, 1.0, 0.1228], ["N", 0.1667, 0.1667, 0.1228], ["N", 0.3333, 0.5, 0.1228], ["N", 0.5, 0.8333, 0.1228], ["N", 0.5, 0.3333, 0.1228], ["N", 0.6667, 0.6667, 0.1228], ["N", 0.8333, 1.0, 0.1228], ["N", 0.6667, 0.1667, 0.1228], ["N", 0.8333, 0.5, 0.1228], ["N", 0.0, 0.8333, 0.1228], ["N", 1.0, 0.3333, 0.1228], ["Ga", 0.1667, 0.6667, 0.164], ["Ga", 0.3333, 1.0, 0.164], ["Ga", 0.1667, 0.1667, 0.164], ["Ga", 0.3333, 0.5, 0.164], ["Ga", 0.5, 0.8333, 0.164], ["Ga", 0.5, 0.3333, 0.164], ["Ga", 0.6667, 0.6667, 0.164], ["Ga", 0.8333, 1.0, 0.164], ["Ga", 0.6667, 0.1667, 0.164], ["Ga", 0.8333, 0.5, 0.164], ["Ga", 0.0, 0.8333, 0.164], ["Ga", 1.0, 0.3333, 0.164], ["N", 0.0, 0.5, 0.1775], ["N", 0.1667, 0.8333, 0.1775], ["N", 0.0, 0.0, 0.1775], ["N", 0.1667, 0.3333, 0.1775], ["N", 0.3333, 0.6667, 0.1775], ["N", 0.3333, 0.1667, 0.1775], ["N", 0.5, 0.5, 0.1775], ["N", 0.6667, 0.8333, 0.1775], ["N", 0.5, 0.0, 0.1775], ["N", 0.6667, 0.3333, 0.1775], ["N", 0.8333, 0.6667, 0.1775], ["N", 0.8333, 0.1667, 0.1775], ["Ga", 0.0, 0.5, 0.2187], ["Ga", 0.1667, 0.8333, 0.2187], ["Ga", 0.0, 0.0, 0.2187], ["Ga", 0.1667, 0.3333, 0.2187], ["Ga", 0.3333, 0.6667, 0.2187], ["Ga", 0.3333, 0.1667, 0.2187], ["Ga", 0.5, 0.5, 0.2187], ["Ga", 0.6667, 0.8333, 0.2187], ["Ga", 0.5, 0.0, 0.2187], ["Ga", 0.6667, 0.3333, 0.2187], ["Ga", 0.8333, 0.6667, 0.2187], ["Ga", 0.8333, 0.1667, 0.2187], ["N", 0.1667, 0.6667, 0.2322], ["N", 0.3333, 1.0, 0.2322], ["N", 0.1667, 0.1667, 0.2322], ["N", 0.3333, 0.5, 0.2322], ["N", 0.5, 0.8333, 0.2322], ["N", 0.5, 0.3333, 0.2322], ["N", 0.6667, 0.6667, 0.2322], ["N", 0.8333, 1.0, 0.2322], ["N", 0.6667, 0.1667, 0.2322], ["N", 0.8333, 0.5, 0.2322], ["N", 0.0, 0.8333, 0.2322], ["N", 1.0, 0.3333, 0.2322], ["H", 0.3333, 1.0, 0.2537], ["H", 0.1667, 0.1667, 0.2537], ["H", 0.3333, 0.5, 0.2537], ["H", 0.5, 0.8333, 0.2537], ["H", 0.6667, 0.6667, 0.2537], ["H", 0.6667, 0.1667, 0.2537], ["H", 0.8333, 0.5, 0.2537], ["H", 0.0, 0.8333, 0.2537], ["H", 1.0, 0.3333, 0.2537], ["O", 0.4537, 0.1889, 0.7502], ["O", 0.4583, 0.5203, 0.9635], ["O", 0.3455, 0.9264, 0.9258], ["O", 0.5917, 0.0619, 0.9289], ["Be", 0.6682, 0.9935, 0.7653], ["B", 0.0208, 0.0335, 0.9333], ["B", 0.0246, 0.6153, 0.9137], ["O", 0.8382, 0.7886, 0.7739], ["O", 0.0301, 0.2406, 0.782], ["B", 0.6786, 0.2065, 0.6959], ["O", 0.7682, 0.7079, 0.7276], ["O", 0.1191, 0.1124, 0.8351], ["O", 0.0363, 0.3711, 0.6757], ["B", 0.8436, 0.8595, 0.8966], ["O", 0.8078, 0.328, 0.6908], ["O", 0.3515, 0.6458, 0.7309], ["B", 0.7285, 0.6926, 0.8284], ["O", 0.1622, 0.7029, 0.9191], ["B", 0.7528, 0.3185, 0.8526], ["O", 0.5517, 0.663, 0.709], ["O", 0.5737, 0.2135, 0.7082], ["O", 0.4354, 0.8015, 0.8175], ["O", 0.9711, 0.4752, 0.9156], ["B", 0.4652, 0.9705, 0.9407], ["O", 0.2971, 0.1479, 0.9636], ["B", 0.3016, 0.5796, 0.7559], ["O", 0.4663, 0.3833, 0.7871], ["B", 0.5865, 0.5149, 0.7904], ["B", 0.7208, 0.6436, 0.6546], ["B", 0.2188, 0.2403, 0.847], ["B", 0.0412, 0.1107, 0.6443], ["O", 0.3167, 0.0005, 0.6726], ["B", 0.0963, 0.067, 0.7165], ["O", 0.5419, 0.0058, 0.8466], ["O", 0.8339, 0.6748, 0.8379], ["B", 0.9128, 0.3776, 0.9362], ["B", 0.4433, 0.7727, 0.7892], ["O", 0.3266, 0.3316, 0.8289], ["O", 0.3819, 0.6781, 0.6277], ["O", 0.3621, 0.9898, 0.7206], ["O", 0.0679, 0.9314, 0.7202], ["O", 0.6607, 0.555, 0.7661], ["O", 0.7656, 0.7186, 0.8971], ["O", 0.6634, 0.081, 0.6867], ["O", 0.2092, 0.366, 0.7044], ["B", 0.7529, 0.6837, 0.7553], ["O", 0.9072, 0.0303, 0.6636], ["O", 0.1867, 0.4448, 0.7565], ["O", 0.223, 0.1739, 0.7225], ["B", 0.2758, 0.5705, 0.6404], ["O", 0.7256, 0.8125, 0.8332], ["Be", 0.0283, 0.3545, 0.6407], ["O", 0.0499, 0.2302, 0.629], ["B", 0.1216, 0.9911, 0.8375], ["O", 0.9862, 0.086, 0.7108], ["O", 0.9022, 0.5481, 0.8086], ["O", 0.8246, 0.2703, 0.8375], ["B", 0.5262, 0.1032, 0.862], ["O", 0.7712, 0.1429, 0.6289], ["B", 0.9476, 0.4153, 0.6892], ["Be", 0.8409, 0.8996, 0.6391], ["O", 0.6325, 0.234, 0.8668], ["Be", 0.2448, 0.2784, 0.9034], ["B", 0.1831, 0.4269, 0.6833], ["B", 0.8823, 0.0208, 0.6919], ["O", 0.5313, 0.8616, 0.7709], ["O", 0.2149, 0.2723, 0.8732], ["B", 0.0998, 0.6833, 0.7076], ["O", 0.6281, 0.5052, 0.6554], ["B", 0.0963, 0.8543, 0.7384], ["B", 0.7828, 0.1418, 0.825], ["O", 0.1563, 0.9509, 0.8621], ["O", 0.4001, 0.3966, 0.7338], ["B", 0.7269, 0.2031, 0.7766], ["B", 0.2822, 0.9533, 0.861], ["B", 0.3529, 0.4206, 0.9481], ["O", 0.062, 0.7209, 0.7323], ["Be", 0.2659, 0.9624, 0.6428], ["O", 0.7514, 0.0817, 0.9651], ["O", 0.7967, 0.724, 0.6317], ["O", 0.1495, 0.1437, 0.9243], ["B", 0.2946, 0.1897, 0.652], ["B", 0.4615, 0.1287, 0.7262], ["B", 0.8074, 0.6291, 0.9077], ["B", 0.7701, 0.2732, 0.6304], ["O", 0.5271, 0.9773, 0.6271], ["O", 0.9403, 0.4057, 0.9643], ["B", 0.8956, 0.4403, 0.793], ["B", 0.08, 0.3811, 0.7748], ["O", 0.6574, 0.2855, 0.6276], ["B", 0.6867, 0.6986, 0.7049], ["B", 0.6357, 0.956, 0.6978], ["O", 0.1528, 0.8211, 0.9596], ["B", 0.7966, 0.9333, 0.8483], ["O", 0.3494, 0.3978, 0.921], ["O", 0.1544, 0.4846, 0.6252], ["O", 0.7702, 0.3411, 0.7826], ["O", 0.0196, 0.448, 0.7868], ["O", 0.7994, 0.6288, 0.9629], ["B", 0.8455, 0.5572, 0.8331], ["B", 0.7223, 0.1297, 0.9409], ["B", 0.8705, 0.9253, 0.7704], ["O", 0.2965, 0.8525, 0.8475], ["B", 0.4915, 0.4134, 0.6481], ["O", 0.4294, 0.4347, 0.6256], ["B", 0.0924, 0.937, 0.7867], ["O", 0.8006, 0.9806, 0.7621], ["Be", 0.4519, 0.3211, 0.7523], ["O", 0.2146, 0.7774, 0.6937], ["O", 0.9472, 0.6745, 0.9056], ["B", 0.196, 0.1748, 0.9546], ["O", 0.0185, 0.0168, 0.7801], ["O", 0.8212, 0.0564, 0.8376], ["O", 0.1383, 0.892, 0.7661], ["O", 0.6982, 0.9008, 0.6282], ["O", 0.039, 0.059, 0.9628], ["O", 0.7217, 0.115, 0.7992], ["O", 0.2346, 0.2163, 0.7848], ["O", 0.9936, 0.9891, 0.6259], ["O", 0.4527, 0.9152, 0.967], ["B", 0.4253, 0.8846, 0.8363], ["B", 0.7212, 0.5018, 0.9495], ["B", 0.4709, 0.7204, 0.7155], ["O", 0.9058, 0.3829, 0.6296], ["O", 0.1039, 0.9128, 0.8139], ["O", 0.9123, 0.9272, 0.9215], ["O", 0.751, 0.7191, 0.679], ["O", 0.6879, 0.1344, 0.7528], ["O", 0.7482, 0.9372, 0.7016], ["B", 0.2839, 0.3187, 0.7193], ["O", 0.7152, 0.5074, 0.9207], ["O", 0.1767, 0.828, 0.6286], ["B", 0.2194, 0.8201, 0.9356], ["O", 0.6141, 0.584, 0.8149], ["O", 0.3959, 0.0722, 0.8709], ["B", 0.6565, 0.0022, 0.6301], ["O", 0.5068, 0.8518, 0.7057], ["O", 0.3497, 0.6342, 0.7819], ["B", 0.3016, 0.9251, 0.6952], ["O", 0.848, 0.9408, 0.875], ["O", 0.1637, 0.1534, 0.661], ["O", 0.309, 0.1186, 0.6288], ["O", 0.0137, 0.5455, 0.7], ["B", 0.34, 0.3127, 0.8015], ["O", 0.4113, 0.2984, 0.6645], ["O", 0.6546, 0.3749, 0.9627], ["O", 0.2206, 0.317, 0.9634], ["O", 0.822, 0.2451, 0.9272], ["O", 0.2825, 0.5346, 0.6682], ["B", 0.0958, 0.167, 0.7825], ["O", 0.7978, 0.459, 0.8539]]}, "structure_after_r2scan": {"lattice_angstrom": [[9.567, 5.524, 0.0], [-9.567, 5.524, 0.0], [0.0, 0.0, 47.501]], "sites_fractional": [["Ga", 0.9984, 0.4947, 0.5925], ["Ga", 0.1673, 0.8313, 0.5922], ["Ga", 0.0052, 0.0019, 0.5882], ["Ga", 0.1619, 0.333, 0.5939], ["Ga", 0.3348, 0.666, 0.5906], ["Ga", 0.3335, 0.1643, 0.5905], ["Ga", 0.4923, 0.4955, 0.5897], ["Ga", 0.6616, 0.8343, 0.5903], ["Ga", 0.4983, 0.9984, 0.5894], ["Ga", 0.6638, 0.331, 0.5896], ["Ga", 0.8289, 0.6739, 0.5931], ["Ga", 0.8348, 0.1642, 0.5872], ["N", 0.1634, 0.6617, 0.5782], ["N", 0.3338, 0.9992, 0.5766], ["N", 0.1706, 0.1712, 0.5774], ["N", 0.3278, 0.495, 0.5765], ["N", 0.4992, 0.8331, 0.5758], ["N", 0.4998, 0.3309, 0.5768], ["N", 0.6615, 0.6664, 0.5782], ["N", 0.8337, 0.9977, 0.5761], ["N", 0.6674, 0.166, 0.5756], ["N", 0.8335, 0.506, 0.5798], ["N", 0.998, 0.8299, 0.5776], ["N", 0.9987, 0.3323, 0.5768], ["Ga", 0.1663, 0.666, 0.537], ["Ga", 0.3334, 0.9998, 0.5361], ["Ga", 0.1682, 0.169, 0.5364], ["Ga", 0.3318, 0.4989, 0.5363], ["Ga", 0.4997, 0.8331, 0.5356], ["Ga", 0.4997, 0.3325, 0.536], ["Ga", 0.666, 0.6666, 0.5365], ["Ga", 0.8332, 0.9995, 0.5354], ["Ga", 0.6661, 0.1663, 0.5353], ["Ga", 0.8343, 0.5018, 0.5372], ["Ga", 0.9999, 0.8319, 0.5365], ["Ga", 0.0014, 0.3343, 0.536], ["N", 0.0, 0.5, 0.5225], ["N", 0.1667, 0.8333, 0.5225], ["N", 0.0, 0.0, 0.5225], ["N", 0.1667, 0.3333, 0.5225], ["N", 0.3333, 0.6667, 0.5225], ["N", 0.3333, 0.1667, 0.5225], ["N", 0.5, 0.5, 0.5225], ["N", 0.6667, 0.8333, 0.5225], ["N", 0.5, 0.0, 0.5225], ["N", 0.6667, 0.3333, 0.5225], ["N", 0.8333, 0.6667, 0.5225], ["N", 0.8333, 0.1667, 0.5225], ["Ga", 0.0, 0.5, 0.4813], ["Ga", 0.1667, 0.8333, 0.4813], ["Ga", 0.0, 0.0, 0.4813], ["Ga", 0.1667, 0.3333, 0.4813], ["Ga", 0.3333, 0.6667, 0.4813], ["Ga", 0.3333, 0.1667, 0.4813], ["Ga", 0.5, 0.5, 0.4813], ["Ga", 0.6667, 0.8333, 0.4813], ["Ga", 0.5, 0.0, 0.4813], ["Ga", 0.6667, 0.3333, 0.4813], ["Ga", 0.8333, 0.6667, 0.4813], ["Ga", 0.8333, 0.1667, 0.4813], ["N", 0.1667, 0.6667, 0.4678], ["N", 0.3333, 1.0, 0.4678], ["N", 0.1667, 0.1667, 0.4678], ["N", 0.3333, 0.5, 0.4678], ["N", 0.5, 0.8333, 0.4678], ["N", 0.5, 0.3333, 0.4678], ["N", 0.6667, 0.6667, 0.4678], ["N", 0.8333, 1.0, 0.4678], ["N", 0.6667, 0.1667, 0.4678], ["N", 0.8333, 0.5, 0.4678], ["N", 0.0, 0.8333, 0.4678], ["N", 1.0, 0.3333, 0.4678], ["Ga", 0.1667, 0.6667, 0.4267], ["Ga", 0.3333, 1.0, 0.4267], ["Ga", 0.1667, 0.1667, 0.4267], ["Ga", 0.3333, 0.5, 0.4267], ["Ga", 0.5, 0.8333, 0.4267], ["Ga", 0.5, 0.3333, 0.4267], ["Ga", 0.6667, 0.6667, 0.4267], ["Ga", 0.8333, 1.0, 0.4267], ["Ga", 0.6667, 0.1667, 0.4267], ["Ga", 0.8333, 0.5, 0.4267], ["Ga", 0.0, 0.8333, 0.4267], ["Ga", 1.0, 0.3333, 0.4267], ["N", 0.0, 0.5, 0.4132], ["N", 0.1667, 0.8333, 0.4132], ["N", 0.0, 0.0, 0.4132], ["N", 0.1667, 0.3333, 0.4132], ["N", 0.3333, 0.6667, 0.4132], ["N", 0.3333, 0.1667, 0.4132], ["N", 0.5, 0.5, 0.4132], ["N", 0.6667, 0.8333, 0.4132], ["N", 0.5, 0.0, 0.4132], ["N", 0.6667, 0.3333, 0.4132], ["N", 0.8333, 0.6667, 0.4132], ["N", 0.8333, 0.1667, 0.4132], ["Ga", 0.0, 0.5, 0.372], ["Ga", 0.1667, 0.8333, 0.372], ["Ga", 0.0, 0.0, 0.372], ["Ga", 0.1667, 0.3333, 0.372], ["Ga", 0.3333, 0.6667, 0.372], ["Ga", 0.3333, 0.1667, 0.372], ["Ga", 0.5, 0.5, 0.372], ["Ga", 0.6667, 0.8333, 0.372], ["Ga", 0.5, 0.0, 0.372], ["Ga", 0.6667, 0.3333, 0.372], ["Ga", 0.8333, 0.6667, 0.372], ["Ga", 0.8333, 0.1667, 0.372], ["N", 0.1667, 0.6667, 0.3585], ["N", 0.3333, 1.0, 0.3585], ["N", 0.1667, 0.1667, 0.3585], ["N", 0.3333, 0.5, 0.3585], ["N", 0.5, 0.8333, 0.3585], ["N", 0.5, 0.3333, 0.3585], ["N", 0.6667, 0.6667, 0.3585], ["N", 0.8333, 1.0, 0.3585], ["N", 0.6667, 0.1667, 0.3585], ["N", 0.8333, 0.5, 0.3585], ["N", 0.0, 0.8333, 0.3585], ["N", 1.0, 0.3333, 0.3585], ["H", 0.3333, 1.0, 0.337], ["H", 0.1667, 0.1667, 0.337], ["H", 0.3333, 0.5, 0.337], ["H", 0.5, 0.8333, 0.337], ["H", 0.6667, 0.6667, 0.337], ["H", 0.6667, 0.1667, 0.337], ["H", 0.8333, 0.5, 0.337], ["H", 0.0, 0.8333, 0.337], ["H", 1.0, 0.3333, 0.337], ["Ga", 0.9903, 0.4837, 0.999], ["Ga", 0.1687, 0.837, 0.9975], ["Ga", 0.0052, 0.0051, 0.0013], ["Ga", 0.1724, 0.3334, 0.0026], ["Ga", 0.3367, 0.6722, 0.0044], ["Ga", 0.3353, 0.1678, 0.0006], ["Ga", 0.4979, 0.5043, 0.9999], ["Ga", 0.6729, 0.8414, 0.0046], ["Ga", 0.5008, 0.9969, 0.9999], ["Ga", 0.6661, 0.3426, 0.9983], ["Ga", 0.8349, 0.6648, 0.9998], ["Ga", 0.8299, 0.1717, 0.9961], ["N", 0.162, 0.6623, 0.0106], ["N", 0.3344, 0.9996, 0.0134], ["N", 0.1694, 0.1671, 0.0155], ["N", 0.3324, 0.5045, 0.0152], ["N", 0.5046, 0.8341, 0.0156], ["N", 0.4989, 0.3387, 0.0136], ["N", 0.6679, 0.67, 0.013], ["N", 0.8393, 0.0064, 0.0135], ["N", 0.6636, 0.1717, 0.0118], ["N", 0.8365, 0.4999, 0.0141], ["N", 0.0009, 0.8348, 0.0124], ["N", 0.0025, 0.3268, 0.0139], ["Ga", 0.164, 0.6658, 0.054], ["Ga", 0.3332, 0.0002, 0.0542], ["Ga", 0.1674, 0.1666, 0.0556], ["Ga", 0.3332, 0.4997, 0.0558], ["Ga", 0.5009, 0.8343, 0.0564], ["Ga", 0.5, 0.3336, 0.0543], ["Ga", 0.6668, 0.6661, 0.0547], ["Ga", 0.8358, 0.0028, 0.0548], ["Ga", 0.6666, 0.1682, 0.0534], ["Ga", 0.8332, 0.4993, 0.0546], ["Ga", 0.0001, 0.8335, 0.054], ["Ga", 0.9999, 0.3318, 0.0546], ["N", 0.0, 0.5, 0.0682], ["N", 0.1667, 0.8333, 0.0682], ["N", 0.0, 0.0, 0.0682], ["N", 0.1667, 0.3333, 0.0682], ["N", 0.3333, 0.6667, 0.0682], ["N", 0.3333, 0.1667, 0.0682], ["N", 0.5, 0.5, 0.0682], ["N", 0.6667, 0.8333, 0.0682], ["N", 0.5, 0.0, 0.0682], ["N", 0.6667, 0.3333, 0.0682], ["N", 0.8333, 0.6667, 0.0682], ["N", 0.8333, 0.1667, 0.0682], ["Ga", 0.0, 0.5, 0.1094], ["Ga", 0.1667, 0.8333, 0.1094], ["Ga", 0.0, 0.0, 0.1094], ["Ga", 0.1667, 0.3333, 0.1094], ["Ga", 0.3333, 0.6667, 0.1094], ["Ga", 0.3333, 0.1667, 0.1094], ["Ga", 0.5, 0.5, 0.1094], ["Ga", 0.6667, 0.8333, 0.1094], ["Ga", 0.5, 0.0, 0.1094], ["Ga", 0.6667, 0.3333, 0.1094], ["Ga", 0.8333, 0.6667, 0.1094], ["Ga", 0.8333, 0.1667, 0.1094], ["N", 0.1667, 0.6667, 0.1228], ["N", 0.3333, 1.0, 0.1228], ["N", 0.1667, 0.1667, 0.1228], ["N", 0.3333, 0.5, 0.1228], ["N", 0.5, 0.8333, 0.1228], ["N", 0.5, 0.3333, 0.1228], ["N", 0.6667, 0.6667, 0.1228], ["N", 0.8333, 1.0, 0.1228], ["N", 0.6667, 0.1667, 0.1228], ["N", 0.8333, 0.5, 0.1228], ["N", 0.0, 0.8333, 0.1228], ["N", 1.0, 0.3333, 0.1228], ["Ga", 0.1667, 0.6667, 0.164], ["Ga", 0.3333, 1.0, 0.164], ["Ga", 0.1667, 0.1667, 0.164], ["Ga", 0.3333, 0.5, 0.164], ["Ga", 0.5, 0.8333, 0.164], ["Ga", 0.5, 0.3333, 0.164], ["Ga", 0.6667, 0.6667, 0.164], ["Ga", 0.8333, 1.0, 0.164], ["Ga", 0.6667, 0.1667, 0.164], ["Ga", 0.8333, 0.5, 0.164], ["Ga", 0.0, 0.8333, 0.164], ["Ga", 1.0, 0.3333, 0.164], ["N", 0.0, 0.5, 0.1775], ["N", 0.1667, 0.8333, 0.1775], ["N", 0.0, 0.0, 0.1775], ["N", 0.1667, 0.3333, 0.1775], ["N", 0.3333, 0.6667, 0.1775], ["N", 0.3333, 0.1667, 0.1775], ["N", 0.5, 0.5, 0.1775], ["N", 0.6667, 0.8333, 0.1775], ["N", 0.5, 0.0, 0.1775], ["N", 0.6667, 0.3333, 0.1775], ["N", 0.8333, 0.6667, 0.1775], ["N", 0.8333, 0.1667, 0.1775], ["Ga", 0.0, 0.5, 0.2187], ["Ga", 0.1667, 0.8333, 0.2187], ["Ga", 0.0, 0.0, 0.2187], ["Ga", 0.1667, 0.3333, 0.2187], ["Ga", 0.3333, 0.6667, 0.2187], ["Ga", 0.3333, 0.1667, 0.2187], ["Ga", 0.5, 0.5, 0.2187], ["Ga", 0.6667, 0.8333, 0.2187], ["Ga", 0.5, 0.0, 0.2187], ["Ga", 0.6667, 0.3333, 0.2187], ["Ga", 0.8333, 0.6667, 0.2187], ["Ga", 0.8333, 0.1667, 0.2187], ["N", 0.1667, 0.6667, 0.2322], ["N", 0.3333, 1.0, 0.2322], ["N", 0.1667, 0.1667, 0.2322], ["N", 0.3333, 0.5, 0.2322], ["N", 0.5, 0.8333, 0.2322], ["N", 0.5, 0.3333, 0.2322], ["N", 0.6667, 0.6667, 0.2322], ["N", 0.8333, 1.0, 0.2322], ["N", 0.6667, 0.1667, 0.2322], ["N", 0.8333, 0.5, 0.2322], ["N", 0.0, 0.8333, 0.2322], ["N", 1.0, 0.3333, 0.2322], ["H", 0.3333, 1.0, 0.2537], ["H", 0.1667, 0.1667, 0.2537], ["H", 0.3333, 0.5, 0.2537], ["H", 0.5, 0.8333, 0.2537], ["H", 0.6667, 0.6667, 0.2537], ["H", 0.6667, 0.1667, 0.2537], ["H", 0.8333, 0.5, 0.2537], ["H", 0.0, 0.8333, 0.2537], ["H", 1.0, 0.3333, 0.2537], ["O", 0.4873, 0.2223, 0.7522], ["O", 0.4605, 0.5354, 0.9639], ["O", 0.3221, 0.8663, 0.9244], ["O", 0.5703, 0.0082, 0.9278], ["Be", 0.7086, 0.0102, 0.7684], ["B", 0.0323, 0.0439, 0.934], ["B", 0.0021, 0.5833, 0.9212], ["O", 0.8771, 0.818, 0.773], ["O", 0.0677, 0.2667, 0.7864], ["B", 0.7182, 0.2407, 0.7001], ["O", 0.7939, 0.7349, 0.7271], ["O", 0.1472, 0.1395, 0.8357], ["O", 0.0608, 0.3847, 0.6762], ["B", 0.87, 0.8746, 0.8962], ["O", 0.8457, 0.3643, 0.6949], ["O", 0.3801, 0.68, 0.7367], ["B", 0.7725, 0.7383, 0.8277], ["O", 0.1273, 0.6462, 0.9347], ["B", 0.7809, 0.354, 0.8549], ["O", 0.5719, 0.6927, 0.7122], ["O", 0.6102, 0.2485, 0.7105], ["O", 0.4837, 0.8396, 0.821], ["O", 0.9252, 0.4413, 0.9201], ["B", 0.4423, 0.9243, 0.9399], ["O", 0.3059, 0.1664, 0.963], ["B", 0.3318, 0.6086, 0.7612], ["O", 0.5015, 0.4199, 0.7904], ["B", 0.6196, 0.5547, 0.7917], ["B", 0.7245, 0.6534, 0.6555], ["B", 0.2377, 0.2698, 0.8482], ["B", 0.0492, 0.1146, 0.6447], ["O", 0.3345, 0.0184, 0.673], ["B", 0.1249, 0.0887, 0.718], ["O", 0.5834, 0.0451, 0.8496], ["O", 0.8739, 0.7131, 0.8367], ["B", 0.8755, 0.3358, 0.939], ["B", 0.4893, 0.7939, 0.7939], ["O", 0.352, 0.3632, 0.8315], ["O", 0.3998, 0.6803, 0.6269], ["O", 0.3959, 0.0268, 0.7211], ["O", 0.0978, 0.9535, 0.7218], ["O", 0.6859, 0.5891, 0.7665], ["O", 0.7979, 0.7343, 0.8937], ["O", 0.7089, 0.1161, 0.6922], ["O", 0.2296, 0.3869, 0.7075], ["B", 0.7832, 0.7145, 0.755], ["O", 0.9196, 0.0399, 0.6645], ["O", 0.2152, 0.4758, 0.7612], ["O", 0.2501, 0.1972, 0.7247], ["B", 0.298, 0.5706, 0.6403], ["O", 0.7826, 0.866, 0.8311], ["Be", 0.0447, 0.3619, 0.6413], ["O", 0.0545, 0.2311, 0.629], ["B", 0.165, 0.0266, 0.8386], ["O", 0.0169, 0.1068, 0.7102], ["O", 0.9098, 0.5627, 0.8079], ["O", 0.8445, 0.3064, 0.8374], ["B", 0.5665, 0.1354, 0.8671], ["O", 0.7792, 0.1523, 0.6294], ["B", 0.9859, 0.4392, 0.6917], ["Be", 0.8457, 0.9054, 0.6405], ["O", 0.6703, 0.2686, 0.8717], ["Be", 0.2429, 0.299, 0.9038], ["B", 0.207, 0.4386, 0.6843], ["B", 0.9067, 0.0369, 0.693], ["O", 0.5873, 0.8674, 0.7755], ["O", 0.2183, 0.3003, 0.8736], ["B", 0.1407, 0.7076, 0.7099], ["O", 0.634, 0.5152, 0.6579], ["B", 0.1245, 0.875, 0.7399], ["B", 0.8133, 0.1758, 0.8274], ["O", 0.2032, 0.9959, 0.8638], ["O", 0.4219, 0.422, 0.7369], ["B", 0.7504, 0.217, 0.7777], ["B", 0.3243, 0.9886, 0.8644], ["B", 0.3527, 0.4386, 0.9485], ["O", 0.0894, 0.7419, 0.733], ["Be", 0.2822, 0.9713, 0.6435], ["O", 0.7254, 0.0445, 0.9668], ["O", 0.7981, 0.7268, 0.6317], ["O", 0.1551, 0.1602, 0.9244], ["B", 0.3055, 0.1941, 0.6525], ["B", 0.496, 0.1631, 0.7281], ["B", 0.8206, 0.6378, 0.9074], ["B", 0.785, 0.2861, 0.631], ["O", 0.5349, 0.9871, 0.6272], ["O", 0.9041, 0.3546, 0.9676], ["B", 0.9138, 0.4554, 0.7941], ["B", 0.1099, 0.4057, 0.7795], ["O", 0.6752, 0.3029, 0.6278], ["B", 0.7045, 0.7259, 0.7059], ["B", 0.6712, 0.9886, 0.7038], ["O", 0.1538, 0.8431, 0.9598], ["B", 0.8379, 0.975, 0.8495], ["O", 0.344, 0.4221, 0.9212], ["O", 0.1755, 0.4845, 0.6255], ["O", 0.7959, 0.3568, 0.781], ["O", 0.0407, 0.465, 0.7912], ["O", 0.8096, 0.634, 0.9626], ["B", 0.8706, 0.5869, 0.8331], ["B", 0.6965, 0.084, 0.9414], ["B", 0.9138, 0.956, 0.7712], ["O", 0.3382, 0.8922, 0.849], ["B", 0.5007, 0.4204, 0.6493], ["O", 0.4423, 0.439, 0.6258], ["B", 0.1362, 0.9675, 0.788], ["O", 0.8505, 0.019, 0.7631], ["Be", 0.4793, 0.3509, 0.7551], ["O", 0.256, 0.8059, 0.6968], ["O", 0.9566, 0.6645, 0.9084], ["B", 0.2025, 0.1913, 0.9549], ["O", 0.061, 0.0447, 0.7817], ["O", 0.8585, 0.1027, 0.8428], ["O", 0.1713, 0.9132, 0.7673], ["O", 0.7059, 0.9104, 0.6286], ["O", 0.0462, 0.0713, 0.9632], ["O", 0.7582, 0.139, 0.8011], ["O", 0.2747, 0.2474, 0.7872], ["O", 0.9983, 0.9906, 0.6265], ["O", 0.4282, 0.891, 0.9679], ["B", 0.4686, 0.9221, 0.8393], ["B", 0.723, 0.5103, 0.9488], ["B", 0.5004, 0.7558, 0.7215], ["O", 0.9228, 0.3928, 0.6298], ["O", 0.1593, 0.9519, 0.8152], ["O", 0.9307, 0.9307, 0.9223], ["O", 0.7545, 0.7383, 0.6786], ["O", 0.7026, 0.1381, 0.7551], ["O", 0.7756, 0.956, 0.7044], ["B", 0.3065, 0.3418, 0.7224], ["O", 0.7139, 0.5238, 0.9202], ["O", 0.1931, 0.8368, 0.6289], ["B", 0.2003, 0.7893, 0.9399], ["O", 0.6531, 0.6324, 0.8152], ["O", 0.4365, 0.0974, 0.8775], ["B", 0.6639, 0.0114, 0.6308], ["O", 0.5429, 0.8917, 0.7135], ["O", 0.3841, 0.6581, 0.7875], ["B", 0.3329, 0.9543, 0.6967], ["O", 0.878, 0.9662, 0.8765], ["O", 0.1741, 0.1593, 0.6607], ["O", 0.3208, 0.1253, 0.6288], ["O", 0.0708, 0.5692, 0.7016], ["B", 0.3744, 0.3466, 0.8044], ["O", 0.4206, 0.3039, 0.6651], ["O", 0.6551, 0.3819, 0.9615], ["O", 0.2228, 0.3302, 0.9639], ["O", 0.7926, 0.2046, 0.9284], ["O", 0.3089, 0.5359, 0.6679], ["B", 0.1346, 0.1941, 0.7859], ["O", 0.8219, 0.4942, 0.8551]]}, "definitions": "The barrier for holes is the channel's valence edge less the insulator's, and that for electrons is the insulator's conduction edge less the channel's. By our own rule, the glass's valence edge passes over one filled level for every 20 anions, which in oxides usually puts it 0.2 to 0.7 eV under the highest, and with nitrogen can put it further. Its conduction edge passes over up to as many empty levels that are spread over fewer than ten atoms.", "run_times": ["r²SCAN and HSE06 on the channel's crystal (4 atoms): 11 s on 16 vCPUs (Intel Xeon).", "melt, quench and vibrations of the glass with PET-MAD, 6 runs (130 atoms): 5,224 to 5,422 s each on 4 vCPUs (AMD EPYC).", "r²SCAN relaxation of the glass in the DFT code, 6 runs (130 atoms): 311 to 1,021 s each on 16 vCPUs (AMD EPYC, Intel Xeon).", "levels of the glass in the DFT code, once with HSE06 and twice with dielectric-dependent PBE0, 6 runs (130 atoms): 217 to 581 s each on 16 vCPUs (AMD EPYC, Intel Xeon).", "melt and quench of the insulator on the channel with PET-MAD, 10 runs (319 atoms): 1,572 to 3,678 s each on 16 vCPUs (AMD EPYC).", "r²SCAN relaxation of the stack in the DFT code, 10 runs (409 atoms): 523 to 881 s each on 16 vCPUs (AMD EPYC, Intel Xeon)."]}